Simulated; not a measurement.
{"formula": "NaLiCdBr4", "space_group": "Imma", "property": "barrier to an ion's migration", "of": {"ion": "Li", "charge": 1, "mechanism": "vacancy", "path": "the easiest that leads in all three directions"}, "method": {"name": "r²SCAN+rVV10 in a supercell, on paths from nudged elastic bands in the learned potential PET-MAD", "program": "The DFT code, with UPET 0.3.1 and ASE 3.30 for the paths", "known_error": "For vacancies of singly charged cations in eleven crystals in our tests, plain r²SCAN missed measured barriers by 0.1 eV on average, and at worst by 0.3 eV."}, "notes": ["The barrier is the least energy, above the lowest form of one isolated vacancy, at which the hops that were found join into one network in three directions. The energy to make the vacancy, its binding to other defects, and zero-point motion are left out.", "The supercell has 56 atoms and repeats every 11.5 Å, with the crystal's lattice held. The vacancy is made by removing Li⁺, against a uniform background charge, so no polaron goes with it.", "The potential's own figures, the hops' lengths, the neighbours at the saddle and the size corrections come from structures that the learned potential PET-MAD relaxed and DFT didn't. The potential was trained on r²SCAN, and has no notion of charge.", "Each energy has its own size correction, for the strain between the defect and its periodic copies, which the potential finds in a cell of 280 atoms.", "The search follows a limited number of forms and hops, and can miss a lower path.", "Fixed settings of the search for hops, unless a run says otherwise: BFGS relaxes the defect's forms to 0.015 eV/Å or for 150 steps, whichever comes first. Each hop is first relaxed halfway along, in up to 5 of the roomiest ways past the atoms in between. Only hops that may bear on a barrier, and a few more, get a band, by one of those ways. Another way gets one only if its middle lies below that band's top, so a lower way can be missed. A band starts with 5 to 9 images between its ends, and has springs of 1 eV/Å² and the improved tangent. FIRE moves it to 0.3 eV/Å or for 25 steps, and then, with its top image climbing and looser limits for the others, to 0.04 eV/Å or for 80 steps. A band that passes a resting place is split there. A top image that hasn't settled is then moved on its own, by BFGS. A hop is given up if its ends relax to other places, if over 0.12 eV/Å is left on its top image, or if an atom jumps over 2.2 Å between images. In a larger cell BFGS relaxes each form and saddle to 0.01 eV/Å or for 110 steps, with a saddle kept from moving along its unstable mode, or along its band if none is found. It counts as lost there if its fastest atom's distance to one of its 4 nearest neighbours changes by over 0.3 Å. Any band still running 120 minutes into the search is stopped, and so is any relaxation at 180 minutes.", "Fixed settings of the denser bands in PET-MAD: up to 12 hops that still have no saddle, and may decide the easiest path or the barrier that was asked for, get such bands from two starts, and keep the lower. Those have 7 to 35 images between their ends, whatever number the run has set, and springs of 5 eV/Å². FIRE moves them whole for up to 250 steps, and only then do their top images climb, by BFGS. They are given up 220 minutes into the search, and in this potential the search's other two limits on time are 180 minutes longer than usual.", "Fixed settings of DFT's correction of a hop: it takes up to 10 quasi-Newton steps, which start from the potential's force constants and move no atom over 0.2 Å. They end once the next is predicted to change the energy by under 0.02 eV, or 0.06 after the last that is allowed, and that change is added. A saddle whose first forces reach 0.15 eV/Å (rms) is also tested by a step off it, if any step is left.", "The remaining notes are on the crystal's structure and ground state.", "The gap of a halide in r²SCAN+rVV10 is typically 25 to 35% too narrow, by our tests."], "caution": "Some of these results are doubtful; see the notes after them.", "values": {"barrier_in_all_three_directions_eV": 0.43, "hops_calculated_in_DFT": [{"between": "the split vacancy and the split vacancy", "atoms_move_in_step": false, "atoms_move_by_Å": [5.21, 2.38, 2.37], "saddle_above_the_lowest_form_eV": 0.43}, {"between": "the split vacancy and the split vacancy", "atoms_move_in_step": false, "atoms_move_by_Å": [5.21, 2.38, 2.37], "saddle_above_the_lowest_form_eV": 0.46}], "energy_above_the_lowest_form_eV": {"the form that turned up along a path": 0.0, "the split vacancy": 0.14}, "neighbours_of_the_ion_that_moves_farthest": {"at_the_limiting_saddle": "3 Br at 2.46 to 2.50 Å and 1 Li at 3.56 Å", "nearest_other_atom_there": "Br at 3.68 Å", "nearest_Br_there_had_they_not_moved": "2.37 to 2.48 Å", "nearest_Br_when_it_is_on_its_lattice_site": "4 at 2.50 to 2.61 Å"}, "size_correction_in_the_barrier_eV": 0.05, "by_the_learned_potential_alone": {"barrier_in_all_three_directions_eV": 0.43, "energies_along_the_limiting_hop_without_size_correction_eV": [0.09, 0.22, 0.27, 0.37, 0.36, 0.33, 0.35, 0.37, 0.28, 0.22, 0.09], "limiting_hop_bows_by_Å": 0.0}}, "structure": {"cell": {"a": 8.073, "b": 8.211, "c": 11.433}, "sites": [["Na", "4c", 0.25, 0.25, 0.25], ["Li", "4e", 0, 0.25, 0.6402], ["Cd", "4a", 0, 0, 0], ["Br", "8h", 0, 0.0029, 0.2382], ["Br", "8i", 0.2413, 0.25, 0.9965]], "relaxed_in": "r²SCAN+rVV10", "starting_structure": "a calculated one from the Alexandria database"}, "ground_state": {"method": "r²SCAN+rVV10", "program": "dft", "energy_above_hull_meV_per_atom": 22, "magnetic_order": "none"}, "notes_on_the_results": {"notes": ["As the potential relaxes it, without DFT, the vacancy can rest in several forms. The lowest turned up only along one of the paths, and is spread out, with 2 Li atoms off their sites in place of 3, whose sites span 8.07 Å. Another, which is 0.13 eV higher, is split, with one Li between two empty sites that lie 4.75 Å apart (that Li has 6 Br at 2.77 to 2.83 Å and 4 Cd at 4.00 to 4.05 Å). Another, which is 0.34 eV higher, is on a single site.", "For the lowest vacancy, the limiting saddle, the other form and the other saddle, DFT's energy is that of a structure which the potential relaxed and DFT didn't, since DFT's forces on it were already small. The path also needs 1 other kind of hop, with a lower saddle, which this calculation left to the potential.", "In the potential, and before any correction for the cell's size, the limiting hop has a resting place on the way, 0.04 eV below the saddle.", "On the potential's vacancy and saddle, r²SCAN+rVV10 found forces of 0.03 eV/Å (rms), for which the change from relaxing, under 0.02 eV, was only estimated.", "Of 6 candidate hops, the potential has a finished band for each. With no correction for the cell's size, it has the limiting hop's top at 0.37 eV. The lowest hops that this calculation left to the potential are one from the split vacancy to the split vacancy, in which 2 atoms move, but not in step, by 2.37 and 2.37 Å, with its top at 0.14 eV; one from the split vacancy to the plain vacancy, of 2.37 Å, at 0.29 eV; one from the split vacancy to the plain vacancy, in which 2 atoms move together, by 5.21 and 2.37 Å, at 0.54 eV.", "The easiest path, which crosses the crystal along a, takes 0.20 eV, by a calculation that rests partly on structures which only the potential relaxed.", "To the potential this lattice is squeezed, with a mean pressure of 0.5 GPa, which can shift its own values.", "In the supercell the potential has 0.14 eV for the saddle that limits its own easiest path, and on the same structures, with no atom moved, a second potential, PET-OMat, has 0.17 eV."]}, "run_times": {"this_property": ["The learned potential PET-MAD, relaxations and nudged elastic bands for a vacancy's hops, then single points of the smaller cell in PET-OMat (55 atoms, at least 6 paths, minima and saddles relaxed again with 279 atoms): 2.9 min on 16 vCPUs (AMD EPYC).", "The learned potential PET-MAD, finite-difference Hessian to precondition DFT's steps, 4 runs (55 atoms): 36 to 49 s each on 4 vCPUs (AMD EPYC), summing to 3.0 min.", "r²SCAN+rVV10 single point, 4 runs (55 atoms, 1 k-point, charged cell): 26 to 48 s each on 4 vCPUs (Intel Xeon), summing to 2.4 min.", "Together these used 68 vCPU-minutes."]}}